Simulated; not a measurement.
{"material": "amorphous BaO on InP", "family": "amorphous insulators on silicon, germanium and other cubic channels", "design": {"channel": "InP", "host": "Ba", "guest": null, "share": 0.1, "nitrogen": 0}, "what": "one periodic stack of amorphous BaO and InP(001), with two interfaces", "formula": "Ba61In48O73P40", "method": "A stack is periodic, with two abrupt interfaces on InP(001), and has no native oxide, interlayer, hydrogen or fixed charge. Both of the channel's faces end in In. The insulator has just enough extra anions to take the electrons of the faces' cut bonds. The insulator was melted and quenched between the faces by the learned potential PET-MAD, with every mass set to 25 u, under restraints that keep the channel whole, its back bonds free of anions, the anions apart and the film unpolarised. Then r²SCAN relaxed it for up to about eight steps at one k-point, with the channel's inner planes held, and lined up the two sides by the potentials at their atoms. The insulator's edges are medians over 6 cells of the glass alone, which PET-MAD quenched and r²SCAN relaxed. They are from PBE0 with 1/ε∞ of exact exchange, in one snapshot of PET-MAD's zero-point and 300 K vibrations. The channel's edges are HSE06's at r²SCAN's lattice, with the valence edge raised as spin–orbit coupling raises r²SCAN's. The code is our DFT code, but for the channel's lattice and spin–orbit shift and the glass's ε∞, which are VASP's.", "check_against_measurements": {"summary": "This method failed its check, against internal photoemission from one group on 12 channels and photoemission from seven groups on silicon. Between channels, a change in the insulator's conduction edge over the channel's valence edge was 0.68 eV off (root mean square), where 0.5 was allowed and predicting no change gives 0.70. A change of insulator was 0.69 eV off for electrons, against 0.64, and 0.87 for holes, against 0.92. Without silica, both were about twice as far off as predicting no change. Against internal photoemission, the conduction edges of insulators other than silica lay 0.5 eV too low on silicon, on average, and 0.5 eV too high on germanium. Barriers for holes were 0.7 eV too high on average, and Al₂O₃'s and HfO₂'s on silicon 0.9 to 2.3 eV too high. Nine of the alloy channels weren't compared, SiGe among them. The channel's gap, which the barrier for electrons subtracts, is unchecked, as are the density, the permittivity and the bonds.", "properties": {}}, "caveats": ["The potential feels no long-range field, and it sets where the ions near the interface end up, and so the interface's dipole. Melting eight pairs again in r²SCAN moved their mean barriers by up to 0.7 eV, and the standard errors leave that out.", "A stack has a gap if r²SCAN gives it over 0.3 eV at its one k-point. The others are averaged in, and the mean is unsound if they are the majority.", "By our own rule, a cell is partly crystallised if its cations' strongest Bragg peak is over half a perfect crystal's. Glassy ones have 0.15 to 0.4 of it, and some lie between.", "The hybrid's gaps of these glasses can miss those of real films by about 2 eV either way. Silica's is 9.9 eV against a measured 8.9 (Afanas'ev and Stesmans, 2000)."], "this_stack": {"electron_barrier_ev": 1.521, "hole_barrier_ev": 0.846, "r2scan_gap_at_one_k_point_ev": 1.545}, "mean_of_all_stacks": {"electron_barrier_ev": 1.563, "hole_barrier_ev": 0.804, "percent_with_a_gap": 100.0}, "partly_crystallised": false, "strongest_bragg_peak_of_the_cations": 0.228, "mean_atom_of_the_channel_faces": {"bonds_to_insulator_anions": 2.062, "bonds_to_insulator_cations": 0.0, "bonds_along_the_face": 0.0, "share_with_under_four_bonds": 0.0}, "largest_force_left_ev_angstrom": 0.059, "quench_ps": 13.8, "structure_from_learned_potential": {"lattice_angstrom": [[11.81, 0.0, 0.0], [0.0, 11.81, 0.0], [0.0, 0.0, 41.358]], "sites_fractional": [["In", 0.0364, 0.0327, 0.3586], ["In", 0.2579, 0.2645, 0.3509], ["In", 0.0227, 0.5138, 0.359], ["In", 0.2514, 0.7381, 0.3548], ["In", 0.5169, 0.0083, 0.3578], ["In", 0.7478, 0.2418, 0.3554], ["In", 0.4926, 0.4924, 0.3646], ["In", 0.7357, 0.7325, 0.3558], ["P", 0.1206, 0.3821, 0.3196], ["P", 0.3807, 0.1211, 0.3217], ["P", 0.1295, 0.8801, 0.3234], ["P", 0.3814, 0.6165, 0.3222], ["P", 0.624, 0.3786, 0.3242], ["P", 0.8853, 0.124, 0.3228], ["P", 0.627, 0.8743, 0.3217], ["P", 0.8788, 0.6211, 0.3232], ["In", 0.0, 0.2516, 0.2849], ["In", 0.2525, 0.0008, 0.2854], ["In", 0.0004, 0.752, 0.2867], ["In", 0.2525, 0.5034, 0.2851], ["In", 0.5039, 0.2525, 0.2863], ["In", 0.7526, 0.001, 0.286], ["In", 0.4995, 0.7481, 0.2862], ["In", 0.7495, 0.4997, 0.2865], ["P", 0.125, 0.125, 0.2499], ["P", 0.375, 0.375, 0.2499], ["P", 0.125, 0.625, 0.2499], ["P", 0.375, 0.875, 0.2499], ["P", 0.625, 0.125, 0.2499], ["P", 0.875, 0.375, 0.2499], ["P", 0.625, 0.625, 0.2499], ["P", 0.875, 0.875, 0.2499], ["In", 0.0, 0.0, 0.2142], ["In", 0.25, 0.25, 0.2142], ["In", 0.0, 0.5, 0.2142], ["In", 0.25, 0.75, 0.2142], ["In", 0.5, 0.0, 0.2142], ["In", 0.75, 0.25, 0.2142], ["In", 0.5, 0.5, 0.2142], ["In", 0.75, 0.75, 0.2142], ["P", 0.125, 0.375, 0.1785], ["P", 0.375, 0.125, 0.1785], ["P", 0.125, 0.875, 0.1785], ["P", 0.375, 0.625, 0.1785], ["P", 0.625, 0.375, 0.1785], ["P", 0.875, 0.125, 0.1785], ["P", 0.625, 0.875, 0.1785], ["P", 0.875, 0.625, 0.1785], ["In", 0.0, 0.25, 0.1428], ["In", 0.25, 0.0, 0.1428], ["In", 0.0, 0.75, 0.1428], ["In", 0.25, 0.5, 0.1428], ["In", 0.5, 0.25, 0.1428], ["In", 0.75, 0.0, 0.1428], ["In", 0.5, 0.75, 0.1428], ["In", 0.75, 0.5, 0.1428], ["P", 0.125, 0.125, 0.1071], ["P", 0.375, 0.375, 0.1071], ["P", 0.125, 0.625, 0.1071], ["P", 0.375, 0.875, 0.1071], ["P", 0.625, 0.125, 0.1071], ["P", 0.875, 0.375, 0.1071], ["P", 0.625, 0.625, 0.1071], ["P", 0.875, 0.875, 0.1071], ["In", 0.9959, 0.0016, 0.069], ["In", 0.248, 0.2487, 0.0721], ["In", 0.9967, 0.5017, 0.0714], ["In", 0.2492, 0.75, 0.0712], ["In", 0.4974, 0.0017, 0.0714], ["In", 0.7561, 0.2448, 0.0707], ["In", 0.5017, 0.5014, 0.0722], ["In", 0.7487, 0.7525, 0.0697], ["P", 0.1188, 0.3694, 0.0369], ["P", 0.3653, 0.1226, 0.0349], ["P", 0.1191, 0.8676, 0.0337], ["P", 0.3796, 0.6248, 0.036], ["P", 0.6224, 0.3704, 0.0376], ["P", 0.8783, 0.13, 0.0288], ["P", 0.6241, 0.8854, 0.0336], ["P", 0.867, 0.6161, 0.0319], ["In", 0.9955, 0.2779, 0.9929], ["In", 0.2498, 0.9902, 0.9988], ["In", 0.0261, 0.7086, 0.9997], ["In", 0.2591, 0.4823, 0.005], ["In", 0.488, 0.2577, 0.0026], ["In", 0.709, 0.0447, 0.9963], ["In", 0.477, 0.7744, 0.0015], ["In", 0.755, 0.4637, 0.9983], ["O", 0.6465, 0.1612, 0.8011], ["O", 0.5103, 0.2496, 0.4742], ["O", 0.1242, 0.7384, 0.7902], ["O", 0.0782, 0.5335, 0.6933], ["Ba", 0.5317, 0.7775, 0.8454], ["Ba", 0.5122, 0.1059, 0.7495], ["Ba", 0.9751, 0.3502, 0.8515], ["O", 0.2541, 0.4284, 0.7651], ["Ba", 0.5052, 0.1401, 0.6534], ["Ba", 0.0464, 0.0447, 0.4921], ["Ba", 0.7485, 0.8917, 0.5203], ["Ba", 0.2825, 0.8058, 0.488], ["Ba", 0.5496, 0.265, 0.56], ["Ba", 0.2625, 0.2856, 0.5924], ["Ba", 0.2255, 0.5498, 0.5237], ["O", 0.5297, 0.675, 0.6231], ["Ba", 0.9661, 0.9697, 0.9424], ["Ba", 0.5152, 0.7541, 0.4173], ["O", 0.4629, 0.5478, 0.7068], ["Ba", 0.5366, 0.4849, 0.4778], ["Ba", 0.012, 0.7624, 0.4146], ["O", 0.5947, 0.0431, 0.5402], ["O", 0.6783, 0.7649, 0.897], ["Ba", 0.7395, 0.7153, 0.9521], ["Ba", 0.1131, 0.5476, 0.6384], ["Ba", 0.6192, 0.3339, 0.8363], ["Ba", 0.8108, 0.5661, 0.801], ["O", 0.1503, 0.1541, 0.5385], ["O", 0.7848, 0.263, 0.8692], ["O", 0.2687, 0.0257, 0.4693], ["Ba", 0.7522, 0.2517, 0.4843], ["Ba", 0.1043, 0.0375, 0.8528], ["O", 0.0874, 0.3009, 0.9511], ["Ba", 0.5145, 0.2525, 0.4117], ["O", 0.7133, 0.7672, 0.6815], ["O", 0.3717, 0.6157, 0.8372], ["Ba", 0.6994, 0.2986, 0.9257], ["O", 0.8623, 0.362, 0.9724], ["O", 0.4847, 0.7924, 0.7816], ["O", 0.2523, 0.5718, 0.9116], ["Ba", 0.2688, 0.5499, 0.4262], ["Ba", 0.7546, 0.4999, 0.41], ["Ba", 0.9934, 0.5031, 0.4729], ["O", 0.1571, 0.603, 0.9816], ["Ba", 0.5158, 0.4696, 0.6469], ["Ba", 0.4719, 0.5208, 0.938], ["O", 0.1512, 0.1555, 0.377], ["Ba", 0.7522, 0.0384, 0.8474], ["O", 0.9191, 0.9932, 0.5444], ["Ba", 0.4847, 0.6344, 0.5642], ["O", 0.6362, 0.1226, 0.3724], ["O", 0.7902, 0.7759, 0.4015], ["O", 0.9978, 0.987, 0.4058], ["Ba", 0.2869, 0.2507, 0.496], ["O", 0.1301, 0.6363, 0.376], ["O", 0.3642, 0.8803, 0.9782], ["O", 0.8554, 0.6647, 0.7517], ["O", 0.2093, 0.4286, 0.4735], ["Ba", 0.7268, 0.7521, 0.6165], ["Ba", 0.9486, 0.8705, 0.7792], ["Ba", 0.2652, 0.993, 0.4107], ["Ba", 0.1845, 0.7008, 0.848], ["O", 0.9902, 0.7506, 0.952], ["Ba", 0.5612, 0.9284, 0.9261], ["O", 0.9891, 0.5549, 0.8701], ["O", 0.4184, 0.6619, 0.4658], ["O", 0.8796, 0.5476, 0.6154], ["O", 0.7859, 0.2772, 0.4032], ["O", 0.5015, 0.3607, 0.893], ["O", 0.3801, 0.1199, 0.6021], ["O", 0.0272, 0.4978, 0.5349], ["O", 0.9564, 0.9385, 0.8837], ["Ba", 0.7429, 0.9716, 0.6841], ["O", 0.9504, 0.391, 0.7921], ["O", 0.4743, 0.262, 0.7052], ["Ba", 0.0747, 0.5506, 0.7584], ["O", 0.5953, 0.1594, 0.9732], ["O", 0.1133, 0.6893, 0.4647], ["O", 0.3708, 0.3694, 0.9787], ["O", 0.4842, 0.9814, 0.4066], ["O", 0.615, 0.2913, 0.6177], ["Ba", 0.2609, 0.2195, 0.9367], ["Ba", 0.4732, 0.9423, 0.581], ["Ba", 0.9983, 0.256, 0.4167], ["O", 0.6069, 0.6303, 0.3725], ["Ba", 0.0469, 0.5115, 0.9297], ["O", 0.5422, 0.9692, 0.7003], ["Ba", 0.9824, 0.29, 0.5437], ["O", 0.3718, 0.3996, 0.5453], ["Ba", 0.7742, 0.1041, 0.5835], ["O", 0.6843, 0.7085, 0.5546], ["Ba", 0.4238, 0.5747, 0.7794], ["Ba", 0.0858, 0.0298, 0.5821], ["O", 0.1799, 0.034, 0.9551], ["O", 0.7778, 0.8108, 0.8161], ["Ba", 0.5037, 0.7568, 0.6825], ["Ba", 0.6102, 0.4093, 0.7288], ["Ba", 0.2937, 0.8809, 0.7818], ["O", 0.2054, 0.2449, 0.8544], ["Ba", 0.5112, 0.0402, 0.4817], ["O", 0.7264, 0.4422, 0.6812], ["Ba", 0.1825, 0.2472, 0.7901], ["Ba", 0.4035, 0.092, 0.8427], ["Ba", 0.8667, 0.7501, 0.871], ["O", 0.3595, 0.367, 0.3786], ["O", 0.7565, 0.3147, 0.5458], ["O", 0.7522, 0.9552, 0.9559], ["Ba", 0.8223, 0.536, 0.5554], ["O", 0.6205, 0.4846, 0.7905], ["O", 0.3541, 0.7784, 0.546], ["O", 0.9904, 0.0797, 0.8033], ["O", 0.6666, 0.9704, 0.6196], ["O", 0.5214, 0.7229, 0.9561], ["Ba", 0.2989, 0.4032, 0.7045], ["O", 0.7166, 0.0092, 0.4683], ["O", 0.7523, 0.4678, 0.4694], ["Ba", 0.2357, 0.7559, 0.9414], ["O", 0.5598, 0.9884, 0.8684], ["O", 0.3343, 0.0952, 0.7841], ["O", 0.5244, 0.4709, 0.4157], ["Ba", 0.3218, 0.4378, 0.8672], ["O", 0.9808, 0.4725, 0.4059], ["O", 0.3064, 0.7829, 0.4001], ["O", 0.6775, 0.5032, 0.9554], ["O", 0.2888, 0.4245, 0.638], ["O", 0.9761, 0.1908, 0.6007], ["O", 0.283, 0.9073, 0.8437], ["Ba", 0.6789, 0.8157, 0.7578], ["Ba", 0.8169, 0.3549, 0.6336], ["Ba", 0.7676, 0.9951, 0.4115], ["O", 0.8031, 0.9946, 0.7433], ["Ba", 0.844, 0.1832, 0.7726], ["Ba", 0.8534, 0.6061, 0.6928], ["O", 0.9705, 0.2311, 0.4774]]}, "structure_after_r2scan": {"lattice_angstrom": [[11.81, 0.0, 0.0], [0.0, 11.81, 0.0], [0.0, 0.0, 41.358]], "sites_fractional": [["In", 0.0364, 0.0333, 0.3592], ["In", 0.2576, 0.2641, 0.3515], ["In", 0.0219, 0.5138, 0.3595], ["In", 0.2496, 0.7379, 0.3548], ["In", 0.5168, 0.0092, 0.3579], ["In", 0.7472, 0.2411, 0.3555], ["In", 0.4917, 0.4917, 0.3654], ["In", 0.7336, 0.7321, 0.3558], ["P", 0.1205, 0.3816, 0.3199], ["P", 0.3801, 0.1214, 0.3216], ["P", 0.1286, 0.8805, 0.3233], ["P", 0.381, 0.6157, 0.3224], ["P", 0.6231, 0.3785, 0.3243], ["P", 0.8854, 0.1241, 0.3227], ["P", 0.6258, 0.8745, 0.3215], ["P", 0.8784, 0.6209, 0.323], ["In", 0.0001, 0.2514, 0.2851], ["In", 0.2519, 0.0004, 0.2856], ["In", 0.0002, 0.7517, 0.287], ["In", 0.252, 0.5032, 0.2854], ["In", 0.5041, 0.2523, 0.2866], ["In", 0.7525, 0.001, 0.2864], ["In", 0.4987, 0.7473, 0.2865], ["In", 0.749, 0.4992, 0.2868], ["P", 0.125, 0.125, 0.2499], ["P", 0.375, 0.375, 0.2499], ["P", 0.125, 0.625, 0.2499], ["P", 0.375, 0.875, 0.2499], ["P", 0.625, 0.125, 0.2499], ["P", 0.875, 0.375, 0.2499], ["P", 0.625, 0.625, 0.2499], ["P", 0.875, 0.875, 0.2499], ["In", 0.0, 0.0, 0.2142], ["In", 0.25, 0.25, 0.2142], ["In", 0.0, 0.5, 0.2142], ["In", 0.25, 0.75, 0.2142], ["In", 0.5, 0.0, 0.2142], ["In", 0.75, 0.25, 0.2142], ["In", 0.5, 0.5, 0.2142], ["In", 0.75, 0.75, 0.2142], ["P", 0.125, 0.375, 0.1785], ["P", 0.375, 0.125, 0.1785], ["P", 0.125, 0.875, 0.1785], ["P", 0.375, 0.625, 0.1785], ["P", 0.625, 0.375, 0.1785], ["P", 0.875, 0.125, 0.1785], ["P", 0.625, 0.875, 0.1785], ["P", 0.875, 0.625, 0.1785], ["In", 0.0, 0.25, 0.1428], ["In", 0.25, 0.0, 0.1428], ["In", 0.0, 0.75, 0.1428], ["In", 0.25, 0.5, 0.1428], ["In", 0.5, 0.25, 0.1428], ["In", 0.75, 0.0, 0.1428], ["In", 0.5, 0.75, 0.1428], ["In", 0.75, 0.5, 0.1428], ["P", 0.125, 0.125, 0.1071], ["P", 0.375, 0.375, 0.1071], ["P", 0.125, 0.625, 0.1071], ["P", 0.375, 0.875, 0.1071], ["P", 0.625, 0.125, 0.1071], ["P", 0.875, 0.375, 0.1071], ["P", 0.625, 0.625, 0.1071], ["P", 0.875, 0.875, 0.1071], ["In", 0.9949, 0.0018, 0.0689], ["In", 0.2481, 0.2488, 0.072], ["In", 0.9963, 0.5026, 0.0712], ["In", 0.249, 0.7504, 0.0709], ["In", 0.497, 0.0018, 0.0712], ["In", 0.7561, 0.2449, 0.0705], ["In", 0.5009, 0.5023, 0.0722], ["In", 0.7487, 0.7526, 0.0695], ["P", 0.1198, 0.3707, 0.0372], ["P", 0.3651, 0.1227, 0.035], ["P", 0.1195, 0.8695, 0.0337], ["P", 0.3795, 0.6254, 0.0359], ["P", 0.6214, 0.3707, 0.038], ["P", 0.8784, 0.1308, 0.0289], ["P", 0.6242, 0.8862, 0.0338], ["P", 0.8672, 0.6164, 0.0318], ["In", 0.9966, 0.2802, 0.9931], ["In", 0.2494, 0.9926, 0.998], ["In", 0.0266, 0.7114, 0.9995], ["In", 0.2591, 0.4827, 0.0044], ["In", 0.4873, 0.2585, 0.0027], ["In", 0.708, 0.0449, 0.9963], ["In", 0.4774, 0.7761, 0.0011], ["In", 0.7542, 0.4626, 0.9984], ["O", 0.6563, 0.1769, 0.7968], ["O", 0.5119, 0.2493, 0.4742], ["O", 0.1278, 0.7415, 0.7905], ["O", 0.0841, 0.5348, 0.6933], ["Ba", 0.551, 0.7765, 0.8428], ["Ba", 0.5122, 0.1068, 0.7502], ["Ba", 0.9768, 0.355, 0.8519], ["O", 0.2594, 0.4309, 0.7662], ["Ba", 0.509, 0.142, 0.6542], ["Ba", 0.0477, 0.0458, 0.4924], ["Ba", 0.7503, 0.8889, 0.5216], ["Ba", 0.2799, 0.8061, 0.4898], ["Ba", 0.5478, 0.2633, 0.562], ["Ba", 0.262, 0.2847, 0.5933], ["Ba", 0.227, 0.5478, 0.525], ["O", 0.5299, 0.6749, 0.624], ["Ba", 0.9645, 0.9744, 0.9426], ["Ba", 0.5127, 0.755, 0.4173], ["O", 0.4682, 0.5507, 0.7078], ["Ba", 0.5339, 0.4839, 0.4783], ["Ba", 0.01, 0.761, 0.4146], ["O", 0.5987, 0.0414, 0.5407], ["O", 0.6819, 0.7615, 0.8976], ["Ba", 0.7424, 0.7143, 0.9525], ["Ba", 0.1132, 0.5424, 0.6379], ["Ba", 0.6192, 0.3377, 0.8347], ["Ba", 0.8157, 0.5679, 0.8011], ["O", 0.1527, 0.1525, 0.539], ["O", 0.7836, 0.2664, 0.8693], ["O", 0.2706, 0.0229, 0.4705], ["Ba", 0.7502, 0.2522, 0.4856], ["Ba", 0.0991, 0.0443, 0.8536], ["O", 0.0892, 0.3042, 0.9519], ["Ba", 0.5168, 0.2517, 0.4123], ["O", 0.7141, 0.7674, 0.6828], ["O", 0.3757, 0.6173, 0.8377], ["Ba", 0.6957, 0.2977, 0.925], ["O", 0.8617, 0.3609, 0.9729], ["O", 0.4859, 0.8006, 0.7807], ["O", 0.2562, 0.5681, 0.9132], ["Ba", 0.2658, 0.5526, 0.4275], ["Ba", 0.7533, 0.5019, 0.4107], ["Ba", 0.9924, 0.5006, 0.4742], ["O", 0.1559, 0.6042, 0.982], ["Ba", 0.5211, 0.4676, 0.6487], ["Ba", 0.4734, 0.5221, 0.9375], ["O", 0.151, 0.1554, 0.3779], ["Ba", 0.7642, 0.0506, 0.8474], ["O", 0.9223, 0.9956, 0.5441], ["Ba", 0.4854, 0.6331, 0.5655], ["O", 0.6379, 0.1207, 0.3727], ["O", 0.7891, 0.7741, 0.4014], ["O", 0.9966, 0.9861, 0.4058], ["Ba", 0.2897, 0.2507, 0.4971], ["O", 0.13, 0.6353, 0.3763], ["O", 0.3627, 0.8804, 0.9783], ["O", 0.8625, 0.6636, 0.7518], ["O", 0.2092, 0.4281, 0.4744], ["Ba", 0.7271, 0.7513, 0.6176], ["Ba", 0.9471, 0.8664, 0.7797], ["Ba", 0.2654, 0.9932, 0.4117], ["Ba", 0.1884, 0.7031, 0.848], ["O", 0.9919, 0.7545, 0.952], ["Ba", 0.5643, 0.9251, 0.9245], ["O", 0.9935, 0.5616, 0.871], ["O", 0.4154, 0.6631, 0.4661], ["O", 0.8844, 0.5476, 0.6183], ["O", 0.784, 0.2795, 0.4031], ["O", 0.5018, 0.3572, 0.8937], ["O", 0.393, 0.1269, 0.6008], ["O", 0.0267, 0.497, 0.5358], ["O", 0.9428, 0.9528, 0.884], ["Ba", 0.7451, 0.9728, 0.6838], ["O", 0.9669, 0.3882, 0.7922], ["O", 0.4762, 0.2648, 0.7055], ["Ba", 0.0787, 0.5533, 0.7581], ["O", 0.5951, 0.1604, 0.9738], ["O", 0.1101, 0.6882, 0.4648], ["O", 0.3709, 0.3701, 0.9786], ["O", 0.4836, 0.9814, 0.4065], ["O", 0.6227, 0.2915, 0.6188], ["Ba", 0.2607, 0.2239, 0.9343], ["Ba", 0.4782, 0.9413, 0.5822], ["Ba", 0.996, 0.2569, 0.4172], ["O", 0.6049, 0.6306, 0.3726], ["Ba", 0.0478, 0.5129, 0.9298], ["O", 0.5455, 0.9729, 0.7], ["Ba", 0.9835, 0.2871, 0.5445], ["O", 0.3714, 0.3967, 0.5454], ["Ba", 0.7758, 0.1049, 0.5835], ["O", 0.6858, 0.7065, 0.5559], ["Ba", 0.4241, 0.5821, 0.7791], ["Ba", 0.0861, 0.027, 0.5818], ["O", 0.1805, 0.0388, 0.9546], ["O", 0.7754, 0.7936, 0.8163], ["Ba", 0.5032, 0.7585, 0.6828], ["Ba", 0.6121, 0.4087, 0.7309], ["Ba", 0.294, 0.8857, 0.7832], ["O", 0.1978, 0.2509, 0.8571], ["Ba", 0.5115, 0.0385, 0.4831], ["O", 0.7347, 0.4344, 0.6837], ["Ba", 0.1821, 0.2565, 0.7909], ["Ba", 0.3991, 0.0886, 0.8452], ["Ba", 0.8699, 0.7544, 0.8713], ["O", 0.3593, 0.3666, 0.3791], ["O", 0.7596, 0.3125, 0.5461], ["O", 0.7518, 0.9559, 0.9561], ["Ba", 0.8246, 0.534, 0.5579], ["O", 0.6215, 0.4949, 0.7914], ["O", 0.353, 0.7753, 0.5468], ["O", 0.9732, 0.0757, 0.8066], ["O", 0.6687, 0.968, 0.6192], ["O", 0.5228, 0.7241, 0.9562], ["Ba", 0.3018, 0.4068, 0.7047], ["O", 0.7138, 0.0011, 0.4689], ["O", 0.7502, 0.4679, 0.4698], ["Ba", 0.2371, 0.7555, 0.9413], ["O", 0.5652, 0.9866, 0.8669], ["O", 0.3351, 0.101, 0.7869], ["O", 0.5241, 0.4715, 0.416], ["Ba", 0.3241, 0.4388, 0.867], ["O", 0.9793, 0.4736, 0.4063], ["O", 0.3053, 0.7839, 0.3997], ["O", 0.6782, 0.5041, 0.9557], ["O", 0.2932, 0.4225, 0.6388], ["O", 0.9789, 0.1895, 0.6015], ["O", 0.2735, 0.9111, 0.8455], ["Ba", 0.6802, 0.8105, 0.7553], ["Ba", 0.8227, 0.3507, 0.6354], ["Ba", 0.7665, 0.9925, 0.4121], ["O", 0.8094, 0.9887, 0.7427], ["Ba", 0.8493, 0.1829, 0.7698], ["Ba", 0.8579, 0.6041, 0.6926], ["O", 0.969, 0.2329, 0.4776]]}, "definitions": "The barrier for holes is the channel's valence edge less the insulator's, and that for electrons is the insulator's conduction edge less the channel's. By our own rule, the glass's valence edge passes over one filled level for every 20 anions, which in oxides usually puts it 0.2 to 0.7 eV under the highest, and with nitrogen can put it further. Its conduction edge passes over up to as many empty levels that are spread over fewer than ten atoms.", "run_times": ["r²SCAN and HSE06 on the channel's crystal in our DFT code (8 atoms): 28 s on 16 vCPUs (AMD EPYC).", "melt, quench and vibrations of the glass with PET-MAD, 6 runs (88 atoms): 935 to 1,506 s each on 4 vCPUs (AMD EPYC).", "r²SCAN relaxation of the glass in our DFT code, 6 runs (88 atoms): 201 to 2,735 s each on 16 vCPUs (AMD EPYC, Intel Xeon).", "levels of the glass in our DFT code, once with HSE06 and twice with dielectric-dependent PBE0, 6 runs (88 atoms): 299 to 526 s each on 16 vCPUs (AMD EPYC, Intel Xeon).", "melt and quench of the insulator on the channel with PET-MAD, 10 runs (222 atoms): 488 to 3,494 s each on 16 vCPUs (AMD EPYC, Intel Xeon).", "r²SCAN relaxation of the stack in our DFT code, 10 runs (222 atoms): 439 to 850 s each on 16 vCPUs (AMD EPYC, Intel Xeon)."]}